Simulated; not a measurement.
{"material": "A free film of polar orthorhombic (Pca2₁) HfO2 with (111) faces, 5 layers of cations thick, at its crystal's own lattice, with 1 × (F⁻ added on the polarisation's positive face and H⁺ added on its negative one) in the cell", "series": ["A free film of polar orthorhombic (Pca2₁) HfO2 with (111) faces, 5 layers of cations thick, at its crystal's own lattice. What changes is what cancels the polarisation's bound charge.", "A free film of a compound in the phase polar orthorhombic (Pca2₁) with (111) faces, 5 layers of cations thick, at its crystal's own lattice, with 1 × (F⁻ added on the polarisation's positive face and H⁺ added on its negative one) in the cell. What changes is the compound."], "method": "Plane-wave PAW DFT in VASP 6.6.1, with static nuclei and a 600 eV cutoff, on a neutral periodic film of Hf20O40HF with 14 Å of vacuum and a dipole correction. It was cut from the crystal's r²SCAN+rVV10 structure (indexed on a cell of 5.225, 5.015 and 5.038 Å at 90.0°, 90.0° and 90.0°), with a face of 7.108 × 7.242 Å at 60.8°. Energies are on a 1×2 k-mesh that is shifted off Γ. Levels are on a 2×2 one with Γ, which can miss a band's edge, and so are HSE06's energies, as differences from r²SCAN+rVV10's. One-shot HSE06 is HSE06's energy and levels on r²SCAN+rVV10's orbitals, without self-consistency. There is no vibrational energy, substrate or electrode. The learned potential PET-MAD, with an electrostatic term of ours, relaxed 738 arrangements of a face on 1 cut of the crystal, with the inside held, and then 44 whole films. With its steps, r²SCAN+rVV10 relaxed 2 structures, and this is the lowest that keeps the phase. The others ended +0.21 eV from it. No larger cell was searched, and no other phase unless the film fell into it. Every atom was free, with no symmetry. The other functionals' values are single points on that structure and on its crystal's. By our own marks, a film keeps its phase if at most a twentieth of its middle layers' bonds break, as few are new, and as vectors they lie within 0.35 Å of the crystal's on average. A bond that moves by over 1.2 Å counts as broken.", "known_errors": ["We have no measured energy for this sort of ending.", "The crystals' ionisation energies in HSE06, one-shot or self-consistent, against 9 from photoemission on oxides and GaN: 7% off on average (our mark is 10%), and 3 are too large in size; the changes between them are 71% off (mark 50%), and 24 of 27 go the right way. This missed our marks.", "A search with twice the effort, from another seed, found a lower form, by over 0.02 J/m², in 3 of 34 films with an ending or moved ions that keep their phase. The largest gain was 0.09 J/m², or 8% of their mean surface energy.", "The records give the forms so found, but a film with no such start may have missed as much.", "With hydrogen on the faces, the levels depend on which of several nearly tied arrangements is lowest. In 33 of our first 94 watered films with several forms, those within 0.1 eV of each other differed by over 0.5 eV in the vacuum's step, and by up to 1.9 eV, or 30% of an ionisation energy.", "In PBEsol, Quantum ESPRESSO's energies for each area differ from VASP's by 1.1% on average, in 82 of our bare films.", "On average over the 348 of our bare HfO2 films that had both, one-shot HSE06 differs from self-consistent HSE06 by 0.3% in the energy for each area, +0.05 eV (+0.6%) in the ionisation energy and +0.13 eV (+2.5%) in the gap.", "Another code, our DFT code, with its own PAW files, puts the polar, antipolar and tetragonal crystals' r²SCAN+rVV10 energies over the monoclinic's within 2.1 meV per cation of VASP's, and within 3.5%."], "thickness_at_the_crystal's_density_nm": 1.47, "r²SCAN+rVV10_phase": "Of the 53 bonds that its middle has as cut, it has broken 0, and it has made 0 new. As vectors they lie 0.02 Å from the crystal's. The coordination there is 6.8. So it keeps its phase.", "energies": {"about": "The film's energy over that of its crystal and the gases, for the area of its two faces, so it's their mean. The cell takes up 1 HF, as free molecules at 0 K.", "surface_energy_J_per_m2": {"r²SCAN+rVV10": 1.201, "r²SCAN": 0.968, "PBEsol": 0.92, "LDA": 1.104, "one-shot HSE06": 0.871, "spread_as_percent_of_the_main_value": 27}, "the_compound's_usual_phase": "monoclinic (P2₁/c)", "the_film's_energy_over_that_phase's_crystal_and_the_gases_meV_per_cation": {"r²SCAN+rVV10": 381.5, "r²SCAN": 333.0, "PBEsol": 317.9, "LDA": 358.2, "one-shot HSE06": 315.9}, "its_own_crystal's_part_of_that_meV_per_cation": {"r²SCAN+rVV10": 44.8, "r²SCAN": 61.7, "PBEsol": 60.0, "LDA": 48.6, "one-shot HSE06": 71.9}, "energy_of_the_change_from_the_bare_film_eV": {"for": "each pair of charges", "r²SCAN+rVV10": -3.152, "r²SCAN": -2.994, "PBEsol": -2.815, "LDA": -3.165, "one-shot HSE06": -2.726, "methods_agree_on_the_sign": "yes"}}, "r²SCAN+rVV10_stress": {"about": "The film's stress beyond its crystal's, as the mean of its two faces. It's positive where a face would shrink, and x is along the cell's first axis.", "surface_stress_N_per_m": {"xx": 4.18, "yy": 3.16, "xy": -0.01}}, "r²SCAN+rVV10_polarisation": {"the_crystal's_bound_charge_by_formal_charges": "0.91 e on each face of the cell (33 μC/cm²), positive on the bottom", "opposite_charge_of_the_moved_ions_e": 1, "cations'_mean_shift_against_the_anions_along_x_y_and_the_normal_A": {"in_the_crystal": [0.204, -0.114, -0.168], "in_the_film's_middle": [0.201, -0.119, -0.181]}, "about_that_shift": "The film's is the crystal's, plus the mean change in each middle cation's offset from the centre of the 8 anions that are its nearest in the unstrained crystal. ", "that_shift_in_the_middle_along_the_crystal's_as_percent_of_it": 103}, "levels_eV": {"the_top's_vacuum_over_the_bottom's": {"r²SCAN+rVV10": -1.43, "r²SCAN": -1.43, "PBEsol": -1.36, "LDA": -1.36}, "about_the_edges": "Against the vacuum beside each face. The film's own edges are its last filled and first empty levels, wherever in the film they lie. The crystal's edges are those of the bulk, placed by the mean potential at the middle layers' cations, so they leave out surface states and confinement.", "the_film's_own_edges": {"r²SCAN+rVV10": {"top": {"ionisation_energy": 6.19, "electron_affinity": 1.55}, "bottom": {"ionisation_energy": 7.62, "electron_affinity": 2.98}, "gap": 4.64}, "one-shot HSE06": {"top": {"ionisation_energy": 6.95, "electron_affinity": 1.06}, "bottom": {"ionisation_energy": 8.38, "electron_affinity": 2.49}, "gap": 5.89}}, "the_crystal's_edges": {"r²SCAN+rVV10": {"top": {"ionisation_energy": 6.52, "electron_affinity": 1.54}, "bottom": {"ionisation_energy": 7.94, "electron_affinity": 2.97}, "gap": 4.98}, "one-shot HSE06": {"top": {"ionisation_energy": 7.27, "electron_affinity": 1.04}, "bottom": {"ionisation_energy": 8.7, "electron_affinity": 2.47}, "gap": 6.23}}, "change_in_the_crystal's_ionisation_energy_from_the_bare_film_as_the_faces'_mean": {"r²SCAN+rVV10": -0.17, "one-shot HSE06": -0.17, "methods_agree_on_the_sign": "yes"}}, "r²SCAN+rVV10_structure": {"about": "Coordinations are Hoppe's effective ones, with their weighted bond lengths. An anion's charge is Bader's, with its hydrogens'. A face's anions are those down to 1.2 Å under its outer layer of cations.", "space_group_within_0.05_A": "P1", "its_cut_leaves_two_like_faces": false, "the_crystal": {"coordination": 6.8, "bond_A": 2.131, "bader_charge_e": 2.67, "anions": ["4 O on 3 cations at 2.10 Å, -1.32 e", "4 O on 4 cations at 2.17 Å, -1.34 e"]}, "layers_of_cations_from_the_top": {"coordination": [5.9, 6.8, 6.8, 6.8, 5.8], "bond_A": [2.109, 2.13, 2.131, 2.13, 2.112], "bader_charge_e": [2.64, 2.67, 2.66, 2.66, 2.65]}, "spacings_between_them_A": [2.927, 2.943, 2.936, 2.943], "their_changes_from_the_crystal's_percent": [-0.4, 0.1, -0.1, 0.1], "each_face's_anions_and_any_foreign_ones_inside": {"top": ["1 O on 2 cations at 2.00 Å, -1.28 e", "4 O on 3 cations at 2.14 Å, -1.33 e", "2 O on 4 cations at 2.17 Å, -1.33 e", "1 OH on 2 cations at 2.19 Å, -0.70 e"], "bottom": ["1 F on 1 cation at 1.94 Å, -0.72 e", "1 O on 2 cations at 1.98 Å, -1.24 e", "4 O on 3 cations at 2.15 Å, -1.33 e", "2 O on 4 cations at 2.17 Å, -1.35 e"]}, "cell_A": [[7.108, 0.0, 0.0], [3.538, 6.319, 0.0], [0.0, 0.0, 29.4]], "fractional_positions": {"H": "0.2922 0.3044 0.7618", "O": "0.2451 0.2588 0.7356; 0.7355 0.9652 0.7234; 0.3093 0.8595 0.7158; 0.7912 0.3353 0.7141; 0.1421 0.6383 0.7000; 0.6689 0.6854 0.6725; 0.1313 0.1808 0.6612; 0.5056 0.2702 0.6599; 0.9296 0.9496 0.6335; 0.3972 0.6490 0.6228; 0.9885 0.5424 0.6192; 0.4721 0.9930 0.6147; 0.8018 0.3373 0.5978; 0.3290 0.3629 0.5726; 0.7940 0.8593 0.5622; 0.1750 0.9500 0.5594; 0.5837 0.6337 0.5327; 0.0500 0.3417 0.5239; 0.6491 0.2254 0.5199; 0.1322 0.6778 0.5143; 0.4607 0.0209 0.4982; 0.9903 0.0459 0.4731; 0.4530 0.5390 0.4615; 0.8291 0.6387 0.4592; 0.2411 0.3151 0.4328; 0.7075 0.0285 0.4248; 0.3119 0.9076 0.4200; 0.7928 0.3623 0.4142; 0.1202 0.7047 0.3994; 0.6504 0.7300 0.3719; 0.1113 0.2225 0.3612; 0.4910 0.3203 0.3586; 0.8923 0.0010 0.3355; 0.3596 0.7169 0.3255; 0.9740 0.5873 0.3193; 0.4480 0.0462 0.3150; 0.7731 0.3945 0.2916; 0.3077 0.4043 0.2678; 0.7747 0.9089 0.2624; 0.1097 0.0282 0.2618", "Hf": "0.9798 0.9958 0.6980; 0.9848 0.4698 0.6899; 0.4717 0.0160 0.6895; 0.4704 0.5466 0.6881; 0.6639 0.6743 0.5962; 0.6476 0.1640 0.5947; 0.1430 0.2137 0.5903; 0.1291 0.7052 0.5861; 0.3238 0.3542 0.4967; 0.3124 0.8426 0.4930; 0.8001 0.9008 0.4907; 0.7891 0.3886 0.4866; 0.9833 0.0380 0.3977; 0.9704 0.5296 0.3928; 0.4597 0.5852 0.3899; 0.4510 0.0709 0.3871; 0.6435 0.7288 0.2953; 0.6235 0.2106 0.2931; 0.1241 0.2639 0.2924; 0.1018 0.7756 0.2863", "F": "0.5128 0.7165 0.2382"}}, "run_times": ["a crystal's r²SCAN+rVV10 relaxation in VASP, with steps from PET-MAD (12 atoms): 430 s on 8 vCPUs (AMD EPYC).", "a search of the faces with the learned potential PET-MAD, 5 runs (60 to 62 atoms): 269 to 539 s each on 16 vCPUs (AMD EPYC, Intel Xeon).", "a film's r²SCAN+rVV10 relaxation in VASP, with steps from PET-MAD, 5 runs (60 to 62 atoms): 754 to 1,017 s each on 16 vCPUs (AMD EPYC).", "relaxations with the learned potential PET-MAD, 2 runs (60 to 62 atoms): 42 to 81 s each on 8 vCPUs (AMD EPYC, Intel Xeon).", "a film's single points in VASP, in r²SCAN+rVV10, r²SCAN, PBEsol and the LDA, with Bader's charges by critic2, 2 runs (60 to 62 atoms): 896 to 958 s each on 16 vCPUs (Intel Xeon).", "a film's one-shot HSE06 single point in VASP, after one in r²SCAN+rVV10, 2 runs (60 to 62 atoms): 971 to 1,053 s each on 16 vCPUs (AMD EPYC, Intel Xeon).", "a crystal's single points in VASP, in r²SCAN+rVV10, r²SCAN, PBEsol and the LDA, with Bader's charges by critic2, 2 runs (12 atoms): 207 to 257 s each on 8 vCPUs (AMD EPYC).", "a crystal's one-shot HSE06 single point in VASP, after one in r²SCAN+rVV10, 3 runs (12 atoms): 124 to 188 s each on 8 vCPUs (AMD EPYC).", "a crystal's r²SCAN+rVV10 relaxation in VASP, with steps from PET-MAD (12 atoms): 473 s on 16 vCPUs (AMD EPYC).", "a crystal's single points in VASP, in r²SCAN+rVV10, r²SCAN, PBEsol and the LDA, with Bader's charges by critic2 (12 atoms): 176 s on 16 vCPUs (AMD EPYC).", "a molecule's r²SCAN+rVV10 relaxation in VASP, and its single points in the other functionals (2 atoms): 496 s on 16 vCPUs (AMD EPYC)."]}